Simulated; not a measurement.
{"material": "amorphous Hf₅₁Ti₄₉ oxide", "family": "amorphous high-κ oxides", "design": {"base": "Hf", "second": "Ti", "second_percent": 49, "third": null, "third_percent": 0, "fourth": null, "fourth_percent": 0, "nitrogen": 0}, "nominal_atomic_percent": {"Hf": 17.0, "O": 66.67, "Ti": 16.33}, "method": "One cell of this glass, which learned potentials quenched from the melt and DFT then relaxed. One cell's values scatter about the glass's. Springs kept the hot anions from pairing. So fast a quench leaves more disorder than a real glass has, and the composition may really crystallise or unmix. VASP then calculated the cells in r²SCAN+rVV10 at one k-point, without spin. A cell counts as relaxed if no force is over 0.15 eV/Å. A learned potential proposes how the ions follow a strain or a field, and directions in which it slides are pinned. That can leave one cell's modulus a fifth too high. The moduli are Voigt's averages, an upper bound. Neighbours are counted within 1.32 times the cation's usual distance to its three nearest anions, and their means are over the cations. The mean bond length averages each kind of bond's median. The formation energy is from the elements' crystals and molecules, whose runs had their own cutoff and k-meshes, with no correction. The electrons' responses are plain r²SCAN's. The spectrum is of independent electrons on a finer mesh, with the empty bands raised by HSE06's shift. Tauc's line is fitted where α is 30,000 to 200,000 per cm, and no gap is given where it ends well below the cells' lowest transitions. The index is at 633 nm, from ε∞ in a finite field, with that spectrum's dispersion.", "check_against_measurements": {"summary": "Against measurements on dense films and bulk glasses of oxides and oxynitrides, this method's mean error, and its root-mean-square error in a change, were: density 1% low and 5% (45 cases); Young's modulus 18% low and 21% (29 cases); index 1% high and 3% (34 cases); dielectric constant κ 3% low and 37% (76 cases); Tauc gap 13% low and 23% (31 cases, and 1 with no value). Over amorphous materials of all sorts, they were 1% high and 2% for 50 bond lengths, and 1% high and 13% for 53 coordination numbers. No formation energy or thermal conductivity was compared.", "properties": {"density": {"bar": "met", "least_change_taken_as_resolved": "12%"}, "Young's modulus": {"bar": "missed, with an error in a change of 21% (23% among films), against a bar of 11% and 64% for predicting no change", "least_change_taken_as_resolved": "26%"}, "refractive index": {"bar": "missed, with an error in a change of 4.1% among films, against a bar of 3.5% and 19% for predicting no change", "least_change_taken_as_resolved": "7%"}, "dielectric constant κ": {"bar": "missed, with an error in a change of 37% (45% among films), against a bar of 15% and 90% for predicting no change", "least_change_taken_as_resolved": "57%"}, "Tauc gap": {"bar": "missed, with an error in a change of 23%, against a bar of 9% and 39% for predicting no change", "least_change_taken_as_resolved": "26%"}, "mean bond length": {"bar": "missed, with an error in a change of 2.7% among films, against a bar of 2% and 22% for predicting no change", "least_change_taken_as_resolved": "4%"}, "mean coordination number": {"bar": "missed, with an error in a change of 13% (15% among films), against a bar of 10% and 69% for predicting no change", "least_change_taken_as_resolved": "17%"}}}, "atoms_in_the_cell": {"Hf": 17, "O": 68, "Ti": 17}, "density_g_per_cm3": 6.927, "youngs_modulus_gpa": 145.687, "mean_coordination": 6.206, "mean_bond_length_angstrom": 2.032, "formation_energy_ev_per_atom": -3.518, "static_dielectric_constant": 24.272, "refractive_index": 2.268, "tauc_gap_ev": 4.207, "bulk_modulus_gpa": 120.968, "shear_modulus_gpa": 56.065, "electronic_dielectric_constant": 4.91, "hse06_gap_between_levels_at_gamma_ev": 4.297, "failures": [], "structure_from_the_learned_potential": {"cubic_cell_side_angstrom": 10.578, "positions_angstrom": {"Hf": [[8.652, 4.593, 4.448], [1.626, 1.894, 4.68], [3.715, 7.363, 6.621], [3.238, 5.266, 9.459], [7.521, 9.293, 0.524], [6.74, 1.239, 8.131], [1.702, 0.168, 7.469], [4.137, 1.019, 10.506], [7.815, 8.001, 3.671], [5.491, 3.087, 3.981], [5.736, 4.796, 6.865], [5.125, 10.313, 5.783], [6.545, 7.77, 8.37], [0.347, 4.606, 2.156], [0.915, 10.227, 0.233], [10.36, 9.84, 3.188], [7.583, 6.115, 1.014]], "O": [[1.37, 5.674, 0.181], [1.4, 9.05, 1.833], [1.792, 0.171, 3.648], [4.981, 0.717, 7.554], [9.288, 4.783, 6.519], [9.05, 8.551, 2.194], [9.412, 5.347, 0.69], [5.359, 0.978, 4.117], [4.974, 2.986, 5.97], [4.73, 2.113, 1.617], [8.953, 9.494, 4.705], [1.549, 4.127, 8.833], [3.208, 9.756, 10.405], [1.205, 2.749, 2.866], [7.622, 0.118, 2.212], [9.439, 9.738, 10.223], [9.602, 3.546, 8.915], [5.424, 8.6, 6.898], [4.976, 4.798, 3.027], [8.108, 2.179, 0.462], [4.087, 9.718, 2.408], [7.208, 10.025, 9.058], [0.949, 8.501, 4.255], [2.517, 8.899, 7.528], [0.743, 0.938, 9.203], [0.292, 7.171, 6.467], [7.837, 7.457, 10.112], [5.529, 8.302, 9.996], [6.218, 9.185, 4.156], [0.112, 4.97, 4.24], [6.775, 4.342, 5.071], [3.282, 7.388, 2.623], [3.511, 6.933, 0.196], [0.379, 0.798, 6.058], [9.703, 1.102, 3.84], [6.994, 2.652, 2.666], [3.439, 2.657, 3.813], [8.393, 8.381, 7.516], [4.713, 5.956, 5.484], [3.202, 3.559, 0.108], [3.081, 0.8, 6.003], [5.668, 10.336, 0.742], [2.485, 4.807, 2.495], [5.775, 2.029, 9.789], [7.895, 5.967, 2.988], [7.111, 3.239, 7.686], [7.291, 6.071, 7.471], [8.788, 6.77, 5.068], [7.101, 0.453, 6.119], [8.884, 1.08, 7.698], [3.675, 8.882, 5.068], [2.393, 6.379, 5.046], [6.415, 4.645, 0.416], [2.097, 3.096, 6.279], [6.561, 7.937, 1.823], [2.989, 1.572, 8.696], [0.625, 6.638, 2.501], [10.261, 0.581, 1.535], [2.27, 1.374, 0.795], [8.83, 2.593, 5.485], [9.264, 3.528, 2.754], [2.37, 6.45, 7.991], [1.092, 8.204, 10.089], [10.13, 6.407, 8.649], [4.885, 6.404, 8.149], [0.16, 9.379, 7.845], [4.238, 4.007, 8.122], [0.427, 3.325, 0.487]], "Ti": [[2.892, 2.951, 2.056], [9.099, 9.913, 8.462], [10.44, 4.92, 9.732], [8.958, 0.698, 5.538], [3.575, 2.526, 7.084], [0.66, 6.717, 4.705], [8.885, 3.186, 7.312], [8.801, 1.802, 2.111], [1.749, 7.218, 1.158], [5.818, 10.42, 2.794], [1.571, 2.609, 9.872], [4.366, 8.58, 0.704], [9.08, 6.658, 6.948], [6.435, 2.88, 0.808], [1.047, 7.7, 8.28], [2.689, 9.137, 3.56], [3.641, 5.832, 3.6]]}}, "structure_relaxed_by_dft": {"cubic_cell_side_angstrom": 10.577, "positions_angstrom": {"Hf": [[8.659, 4.592, 4.462], [1.66, 1.9, 4.689], [3.715, 7.365, 6.622], [3.241, 5.274, 9.461], [7.504, 9.281, 0.506], [6.751, 1.254, 8.131], [1.698, 0.176, 7.457], [4.126, 1.024, 10.511], [7.811, 8.0, 3.674], [5.483, 3.085, 3.966], [5.738, 4.796, 6.853], [5.114, 10.31, 5.772], [6.525, 7.761, 8.38], [0.332, 4.602, 2.167], [0.913, 10.218, 0.226], [10.35, 9.829, 3.186], [7.602, 6.118, 1.029]], "O": [[1.379, 5.695, 0.141], [1.398, 9.048, 1.837], [1.779, 0.173, 3.645], [4.987, 0.772, 7.52], [9.287, 4.792, 6.524], [9.06, 8.535, 2.204], [9.424, 5.344, 0.692], [5.332, 0.986, 4.124], [4.956, 3.008, 5.953], [4.711, 2.13, 1.618], [8.951, 9.486, 4.718], [1.563, 4.13, 8.835], [3.203, 9.756, 10.412], [1.19, 2.744, 2.88], [7.624, 0.098, 2.179], [9.426, 9.727, 10.229], [9.669, 3.507, 8.906], [5.408, 8.618, 6.919], [4.963, 4.808, 3.021], [8.123, 2.184, 0.445], [4.106, 9.703, 2.424], [7.198, 10.035, 9.058], [0.95, 8.495, 4.26], [2.503, 8.902, 7.505], [0.736, 0.935, 9.203], [0.297, 7.175, 6.478], [7.833, 7.442, 10.107], [5.564, 8.321, 10.037], [6.22, 9.207, 4.151], [0.119, 4.963, 4.244], [6.778, 4.325, 5.057], [3.258, 7.38, 2.625], [3.511, 6.953, 0.191], [0.384, 0.792, 6.032], [9.626, 1.082, 3.817], [6.978, 2.599, 2.654], [3.427, 2.691, 3.811], [8.385, 8.37, 7.533], [4.718, 5.965, 5.489], [3.199, 3.557, 0.104], [3.089, 0.78, 5.986], [5.653, 10.35, 0.751], [2.465, 4.812, 2.466], [5.768, 2.014, 9.787], [7.897, 5.963, 3.005], [7.131, 3.249, 7.679], [7.281, 6.081, 7.442], [8.831, 6.78, 5.065], [7.111, 0.465, 6.117], [8.887, 1.075, 7.706], [3.673, 8.872, 5.063], [2.385, 6.371, 5.052], [6.447, 4.635, 0.426], [2.09, 3.039, 6.34], [6.584, 7.924, 1.837], [2.995, 1.546, 8.716], [0.616, 6.635, 2.489], [10.26, 0.569, 1.538], [2.254, 1.372, 0.79], [8.87, 2.603, 5.492], [9.244, 3.523, 2.755], [2.382, 6.461, 7.993], [1.077, 8.207, 10.084], [10.129, 6.404, 8.645], [4.888, 6.405, 8.16], [0.158, 9.392, 7.857], [4.246, 4.006, 8.128], [0.444, 3.338, 0.502]], "Ti": [[2.868, 2.955, 2.032], [9.088, 9.908, 8.468], [10.447, 4.924, 9.726], [8.951, 0.689, 5.54], [3.609, 2.513, 7.115], [0.643, 6.719, 4.713], [8.913, 3.19, 7.308], [8.817, 1.789, 2.111], [1.735, 7.218, 1.154], [5.833, 10.456, 2.784], [1.551, 2.606, 9.862], [4.357, 8.582, 0.72], [9.07, 6.663, 6.955], [6.457, 2.866, 0.791], [1.051, 7.71, 8.266], [2.685, 9.146, 3.556], [3.618, 5.826, 3.592]]}}, "run_times": ["melt and quench on the learned potential PET-MAD-S 1.6 (with VASP's single points, to correct its pressure), 4 runs (99 atoms): 5,381 to 6,825 s each on 4 vCPUs (AMD EPYC, Intel Xeon).", "r²SCAN+rVV10 relaxation in VASP, 6 runs (99 to 102 atoms): 677 to 2,479 s each on 16 vCPUs (AMD EPYC).", "r²SCAN response to a field in VASP, 4 runs (99 to 102 atoms): 1,191 to 2,645 s each on 16 vCPUs (AMD EPYC, Intel Xeon).", "r²SCAN+rVV10 force constants in VASP, 4 runs (99 to 102 atoms): 736 to 1,477 s each on 16 vCPUs (AMD EPYC, Intel Xeon).", "r²SCAN+rVV10 elastic constants in VASP, 5 runs (99 to 102 atoms): 1,057 to 3,482 s each on 16 vCPUs (AMD EPYC, Intel Xeon).", "HSE06 levels in VASP, 4 runs (99 to 102 atoms): 212 to 363 s each on 16 vCPUs (AMD EPYC, Intel Xeon).", "r²SCAN optical spectrum in VASP, 4 runs (99 to 102 atoms): 498 to 847 s each on 16 vCPUs (AMD EPYC, Intel Xeon).", "r²SCAN+rVV10 elastic constants in VASP, with no result: 1,306 s on 16 vCPUs (AMD EPYC).", "melt and quench on the learned potential PET-MAD-S 1.6, 2 runs (102 atoms): 5,713 to 10,326 s each on 4 vCPUs (Intel Xeon)."]}